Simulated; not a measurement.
{"series": "CH2N*, on the clean faces of conductors", "what_changes": "the face", "about": "These values are gathered from the members' own records, and the series may have further members that aren't given here. A pair of members is compared in the methods that have both. The methods disagree on it if two put it in opposite orders, each by more than any stated margin, and it's otherwise too close to tell if one is within that margin. Signs are counted likewise. A percentage is null where the mean size is within the margin. Agreement between methods doesn't show that they're right.", "quantities": [{"quantity": "the energy of CH4(g) + NH3(g) → CH2N* + 2.5 H2(g), in eV", "methods_and_checks": ["Plane-wave PAW DFT. rev-vdW-DF2 made the structures and vibrations, from starts that learned potentials proposed, and r²SCAN+rVV10, optB88-vdW and RPBE are single points on those structures. optB88-vdW is close kin to rev-vdW-DF2, so their agreement shows little, and RPBE has no dispersion, so it binds large fragments too weakly. A star marks what is adsorbed. Each fragment is alone in its cell on a clean face, where a film that grows is crowded and rough. Energies are electronic, with no zero-point energy unless they say so. Against 9 binding energies of H, O and small molecules on Ru, Rh and Ir, derived from measurements, the mean absolute error was 0.33 eV (29% of the mean size) in rev-vdW-DF2, 0.49 (43%) in r²SCAN+rVV10, 0.33 (29%) in optB88-vdW and 0.29 (25%) in RPBE. In rev-vdW-DF2, all of them were too strong. RPBE's error is mostly that of NH₃ and two alkanes, which it binds too weakly or not at all. In rev-vdW-DF2, 7 differences between them of over 0.2 eV (0.61 on average) were 25% off, and 100% had the right sign. So rev-vdW-DF2 missed our pass mark (0.2 eV and 25%, with differences under 50% off and 85% right in sign). Trends between faces are barely tested. No measured case had a halogen, a precursor or a large ligand, or was on Mo or a compound."], "members": [{"member": "Al₃Sc(111)", "rev-vdW-DF2": 0.79, "r²SCAN+rVV10": 1.03, "optB88-vdW": 0.66, "RPBE": 1.56}, {"member": "Al₃Ta(110)", "rev-vdW-DF2": 0.95, "r²SCAN+rVV10": 1.18, "optB88-vdW": 0.86, "RPBE": 1.79}, {"member": "Al₃Ti(110)", "rev-vdW-DF2": 0.54, "r²SCAN+rVV10": 0.75, "optB88-vdW": 0.44, "RPBE": 1.38}, {"member": "C49-TiSi₂(021)", "rev-vdW-DF2": 0.62, "r²SCAN+rVV10": 0.86, "optB88-vdW": 0.59, "RPBE": 1.52}, {"member": "C54-TiSi₂(111)", "rev-vdW-DF2": 1.15, "r²SCAN+rVV10": 1.45, "optB88-vdW": 1.12, "RPBE": 2.0}, {"member": "C54-TiSi₂(131)", "rev-vdW-DF2": 0.16, "r²SCAN+rVV10": 0.3, "optB88-vdW": 0.07, "RPBE": 0.97}, {"member": "Co(0001)", "rev-vdW-DF2": 0.96, "r²SCAN+rVV10": 1.24, "optB88-vdW": 0.95, "RPBE": 1.87}, {"member": "CoAl(110)", "rev-vdW-DF2": 0.53, "r²SCAN+rVV10": 0.61, "optB88-vdW": 0.5, "RPBE": 1.38}, {"member": "CoSi(100)", "rev-vdW-DF2": 1.2, "r²SCAN+rVV10": 1.36, "optB88-vdW": 1.13, "RPBE": 1.98}, {"member": "CsCl-type RuSi(110)", "rev-vdW-DF2": 1.03, "r²SCAN+rVV10": 1.18, "optB88-vdW": 1.03, "RPBE": 1.96}, {"member": "Cu(111)", "rev-vdW-DF2": 2.07, "r²SCAN+rVV10": 2.11, "optB88-vdW": 2.0, "RPBE": 2.79}, {"member": "D0₂₃-ZrAl₃(110)", "rev-vdW-DF2": 0.39, "r²SCAN+rVV10": 0.62, "optB88-vdW": 0.3, "RPBE": 1.2}, {"member": "HfN(100)", "rev-vdW-DF2": 1.14, "r²SCAN+rVV10": 1.21, "optB88-vdW": 0.94, "RPBE": 1.5}, {"member": "HfSi(210)", "rev-vdW-DF2": 0.55, "r²SCAN+rVV10": 0.75, "optB88-vdW": 0.47, "RPBE": 1.4}, {"member": "Ir(111)", "rev-vdW-DF2": 1.02, "r²SCAN+rVV10": 1.06, "optB88-vdW": 1.05, "RPBE": 1.89}, {"member": "IrAl(110)", "rev-vdW-DF2": 1.04, "r²SCAN+rVV10": 1.14, "optB88-vdW": 1.03, "RPBE": 1.9}, {"member": "IrSi(011)", "rev-vdW-DF2": 1.52, "r²SCAN+rVV10": 1.67, "optB88-vdW": 1.42, "RPBE": 2.0}, {"member": "MnP-type RhSi(011)", "rev-vdW-DF2": 1.57, "r²SCAN+rVV10": 1.76, "optB88-vdW": 1.43, "RPBE": 2.02}, {"member": "Mo(110)", "rev-vdW-DF2": -0.14, "r²SCAN+rVV10": -0.02, "optB88-vdW": -0.18, "RPBE": 0.64}, {"member": "Mo(111)", "rev-vdW-DF2": 0.25, "r²SCAN+rVV10": 0.39, "optB88-vdW": 0.25, "RPBE": 1.14}, {"member": "Mo(321)", "rev-vdW-DF2": -0.36, "r²SCAN+rVV10": -0.32, "optB88-vdW": -0.31, "RPBE": 0.61}, {"member": "Mo₃Si(110)", "rev-vdW-DF2": 0.97, "r²SCAN+rVV10": 1.26, "optB88-vdW": 0.92, "RPBE": 1.77}, {"member": "Mo₅Si₃(110)", "rev-vdW-DF2": 0.6, "r²SCAN+rVV10": 0.8, "optB88-vdW": 0.56, "RPBE": 1.47}, {"member": "NbSi₂(10-12)", "note": "It moves an atom of the slab by 0.77 Å, so it doesn't simply lie on the face as that was cut.", "rev-vdW-DF2": 0.51, "r²SCAN+rVV10": 0.75, "optB88-vdW": 0.44, "RPBE": 1.42}, {"member": "Ni(111)", "rev-vdW-DF2": 1.09, "r²SCAN+rVV10": 1.19, "optB88-vdW": 1.06, "RPBE": 1.95}, {"member": "NiAl(100)", "rev-vdW-DF2": 0.46, "r²SCAN+rVV10": 0.66, "optB88-vdW": 0.29, "RPBE": 1.17}, {"member": "NiAl(110)", "rev-vdW-DF2": 1.21, "r²SCAN+rVV10": 1.32, "optB88-vdW": 1.12, "RPBE": 2.02}, {"member": "NiSi(010)", "rev-vdW-DF2": 0.89, "r²SCAN+rVV10": 0.94, "optB88-vdW": 0.83, "RPBE": 1.65}, {"member": "NiSi(111)", "rev-vdW-DF2": 0.53, "r²SCAN+rVV10": 0.56, "optB88-vdW": 0.47, "RPBE": 1.25}, {"member": "NiSi₂(111)", "rev-vdW-DF2": 1.58, "r²SCAN+rVV10": 1.75, "optB88-vdW": 1.45, "RPBE": 2.04}, {"member": "Ni₂Al₃(10-11)", "rev-vdW-DF2": 0.16, "r²SCAN+rVV10": 0.24, "optB88-vdW": 0.02, "RPBE": 0.87}, {"member": "Pt(111)", "rev-vdW-DF2": 1.45, "r²SCAN+rVV10": 1.39, "optB88-vdW": 1.5, "RPBE": 2.42}, {"member": "PtSi(011)", "rev-vdW-DF2": 1.27, "r²SCAN+rVV10": 1.37, "optB88-vdW": 1.16, "RPBE": 1.72}, {"member": "Rh(111)", "rev-vdW-DF2": 1.02, "r²SCAN+rVV10": 1.09, "optB88-vdW": 1.02, "RPBE": 1.88}, {"member": "RhAl(110)", "rev-vdW-DF2": 1.16, "r²SCAN+rVV10": 1.3, "optB88-vdW": 1.12, "RPBE": 2.0}, {"member": "Ru(0001)", "rev-vdW-DF2": 0.42, "r²SCAN+rVV10": 0.5, "optB88-vdW": 0.44, "RPBE": 1.29}, {"member": "Ru(10-11)", "rev-vdW-DF2": 0.37, "r²SCAN+rVV10": 0.46, "optB88-vdW": 0.38, "RPBE": 1.21}, {"member": "Ru(10-15)", "rev-vdW-DF2": 0.38, "r²SCAN+rVV10": 0.44, "optB88-vdW": 0.45, "RPBE": 1.4}, {"member": "RuAl(100)", "rev-vdW-DF2": 1.14, "r²SCAN+rVV10": 1.51, "optB88-vdW": 0.99, "RPBE": 1.6}, {"member": "RuAl(110)", "rev-vdW-DF2": 0.55, "r²SCAN+rVV10": 0.67, "optB88-vdW": 0.53, "RPBE": 1.42}, {"member": "ScSi(010)", "rev-vdW-DF2": 0.86, "r²SCAN+rVV10": 1.09, "optB88-vdW": 0.71, "RPBE": 1.45}, {"member": "TaSi₂(10-12)", "note": "It moves an atom of the slab by 0.82 Å, so it doesn't simply lie on the face as that was cut.", "rev-vdW-DF2": 0.49, "r²SCAN+rVV10": 0.71, "optB88-vdW": 0.41, "RPBE": 1.41}, {"member": "TiN(100)", "rev-vdW-DF2": 1.84, "r²SCAN+rVV10": 1.96, "optB88-vdW": 1.66, "RPBE": 2.28}, {"member": "TiSi(210)", "rev-vdW-DF2": 0.64, "r²SCAN+rVV10": 0.87, "optB88-vdW": 0.57, "RPBE": 1.51}, {"member": "Ti₅Si₃(0001)", "note": "It has no spin in r²SCAN+rVV10, which would make the slab a stronger magnet. Its energy includes rev-vdW-DF2's change with spin less the clean slab's, of -0.01 eV. It had the program's warning on its electronic state: unconfirmed state.", "rev-vdW-DF2": -0.66, "r²SCAN+rVV10": -0.53, "optB88-vdW": -0.69, "RPBE": 0.25}, {"member": "W(110)", "rev-vdW-DF2": -0.29, "r²SCAN+rVV10": -0.25, "optB88-vdW": -0.3, "RPBE": 0.49}, {"member": "ZrSi₂(021)", "rev-vdW-DF2": 0.62, "r²SCAN+rVV10": 0.9, "optB88-vdW": 0.56, "RPBE": 1.5}, {"member": "hexagonal MoSi₂(10-11)", "rev-vdW-DF2": 0.85, "r²SCAN+rVV10": 0.99, "optB88-vdW": 0.78, "RPBE": 1.81}, {"member": "tetragonal MoSi₂(110)", "rev-vdW-DF2": 0.44, "r²SCAN+rVV10": 0.64, "optB88-vdW": 0.41, "RPBE": 1.28}, {"member": "tetragonal MoSi₂(112)", "rev-vdW-DF2": 0.99, "r²SCAN+rVV10": 1.16, "optB88-vdW": 0.9, "RPBE": 1.73}, {"member": "tetragonal WSi₂(112)", "rev-vdW-DF2": 0.85, "r²SCAN+rVV10": 0.99, "optB88-vdW": 0.76, "RPBE": 1.59}, {"member": "β-Mo₂N(001)", "rev-vdW-DF2": 0.33, "r²SCAN+rVV10": 0.51, "optB88-vdW": 0.3, "RPBE": 1.23}, {"member": "γ-TiAl(110)", "rev-vdW-DF2": 0.3, "r²SCAN+rVV10": 0.5, "optB88-vdW": 0.18, "RPBE": 1.15}, {"member": "δ-Ni₂Si(100)", "rev-vdW-DF2": 1.39, "r²SCAN+rVV10": 1.55, "optB88-vdW": 1.31, "RPBE": 2.01}, {"member": "ε-TaN(10-11)", "rev-vdW-DF2": -0.33, "r²SCAN+rVV10": -0.34, "optB88-vdW": -0.37, "RPBE": 0.64}, {"member": "η₂-CuAl(001)", "rev-vdW-DF2": 1.0, "r²SCAN+rVV10": 1.32, "optB88-vdW": 0.82, "RPBE": 1.52}, {"member": "θ-CuAl₂(001)", "rev-vdW-DF2": 0.51, "r²SCAN+rVV10": 0.64, "optB88-vdW": 0.35, "RPBE": 1.15}, {"member": "θ-CuAl₂(101)", "rev-vdW-DF2": 1.05, "r²SCAN+rVV10": 1.21, "optB88-vdW": 0.88, "RPBE": 2.04}], "agreement": {"margin": 0.05, "all methods but RPBE": {"on_each_member's_sign": {"agree": 56, "disagree": 0, "too_close_to_tell": 2}, "on_each_pair's_order": {"agree": 1420, "disagree": 71, "too_close_to_tell": 162}}, "all methods": {"on_each_member's_sign": {"agree": 52, "disagree": 5, "too_close_to_tell": 1}, "on_each_pair's_order": {"agree": 1327, "disagree": 123, "too_close_to_tell": 203}}, "r²SCAN+rVV10 against rev-vdW-DF2": {"on_each_member's_sign": {"agree": 57, "disagree": 0, "too_close_to_tell": 1}, "on_each_pair's_order": {"agree": 1470, "disagree": 24, "too_close_to_tell": 159}, "mean_difference": 0.152, "mean_absolute_difference_as_percent_of_the_mean_size": 19.0, "mean_absolute_difference_in_changes_between_members_as_percent_of_their_mean_size": 16.2}, "optB88-vdW against rev-vdW-DF2": {"on_each_member's_sign": {"agree": 57, "disagree": 0, "too_close_to_tell": 1}, "on_each_pair's_order": {"agree": 1479, "disagree": 13, "too_close_to_tell": 161}, "mean_difference": -0.0669, "mean_absolute_difference_as_percent_of_the_mean_size": 9.2, "mean_absolute_difference_in_changes_between_members_as_percent_of_their_mean_size": 11.8}, "RPBE against rev-vdW-DF2": {"on_each_member's_sign": {"agree": 53, "disagree": 5}, "on_each_pair's_order": {"agree": 1393, "disagree": 58, "too_close_to_tell": 202}, "mean_difference": 0.784, "mean_absolute_difference_as_percent_of_the_mean_size": 96.4, "mean_absolute_difference_in_changes_between_members_as_percent_of_their_mean_size": 28.3}}}]}